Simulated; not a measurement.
{"formula": "Al2Si2O7", "space_group": "C2/c", "property": "effective masses", "method": {"name": "r²SCAN without spin–orbit coupling or phonons, as the bare bands' conductivity masses, averaged over each edge's carriers at 300 K", "program": "The DFT code and BoltzTraP2 26.3.1"}, "notes": ["A carrier's mass is the harmonic mean over directions.", "The distance to the next band is the least at one k-point, among the states within 0.1 eV of the edge.", "The remaining notes are on the crystal's structure and ground state.", "The gap in r²SCAN is typically 20 to 30% too narrow, by our tests."], "caution": "Some of these results are doubtful; see the notes after them.", "structure": {"cell": {"a": 6.91, "b": 7.656, "c": 9.4, "beta": 111.5}, "sites": [["Al", "8f", 0.1754, 0.0743, 0.4782], ["Si", "8f", 0.2386, 0.2533, 0.7953], ["O", "4e", 0, 0.6817, 0.25], ["O", "8f", 0.1078, 0.0901, 0.1055], ["O", "8f", 0.2144, 0.4209, 0.106], ["O", "8f", 0.2192, 0.2685, 0.366]], "relaxed_in": "r²SCAN", "starting_structure": "a calculated one from the Materials Project"}, "values": {"electron_mass_mₑ": 0.45, "electron_masses_by_direction_mₑ": {"at 9° from a": 0.44, "along b": 0.45, "at 9° from the normal to the ab plane": 0.45}, "electron_density_of_states_mass_mₑ": 0.44, "effective_density_of_conduction_states_at_300_K_per_cm3": 7.3e+18, "conduction_bottom_at": "Γ", "distance_to_the_next_conduction_band_eV": 2.1, "hole_mass_mₑ": 4.2, "hole_masses_by_direction_mₑ": {"along b": 2.6, "at 28° from c": 4.8, "at 28° from the normal to the bc plane": 8.2}, "hole_density_of_states_mass_mₑ": 5.6, "effective_density_of_valence_states_at_300_K_per_cm3": 3.3e+20, "valence_top_at": "Γ", "distance_to_the_next_valence_band_eV": 0.0}, "ground_state": {"method": "r²SCAN", "program": "dft", "energy_above_hull_meV_per_atom": 8, "magnetic_order": "none"}, "notes_on_the_results": {"on_the_method": {"known_error": "We have no test on bands as narrow as its holes', whose masses depend strongly on the functional, and whose real carriers often hop as small polarons, while in our tests the electrons' masses of 12 semiconductors were 8% off HSE06's."}}, "run_times": {"this_property": ["r²SCAN single point with band energies, 6 runs (22 atoms, 45 k-points): from 3 s (bands at 34 k-points) to 19 s (bands at 320 k-points) on 16 vCPUs, summing to 64 s.", "r²SCAN single point with band energies (22 atoms, 45 k-points, bands at 1 k-point): 8 s on 4 vCPUs (AMD EPYC).", "BoltzTraP2, band interpolation and Boltzmann transport (22 atoms, 5 bands, 592 irreducible k-points): 29 s on 4 vCPUs (AMD EPYC).", "Together these used 20 vCPU-minutes."]}}